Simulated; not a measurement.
{"formula": "Zr4Os2N", "space_group": "Fd-3m", "property": "Mössbauer parameters", "of": {"nucleus": "189Os"}, "method": {"name": "r²SCAN", "program": "dft", "known_error": "These runs use's own PAW data, which differ from the ground state's."}, "notes": ["The parameters are for atoms at rest. Velocities are for the γ ray of 36.2 keV. The coupling is eQVzz, for the ground level's tabulated quadrupole moment Q of +860 mb (Stone, IAEA, INDC(NDS)-0833, 2021).", "The isomer shift is against a source of ¹⁸⁹Ir, from the density at the nucleus by a straight line that is fitted to the measured shifts of 5 sites. So few sites, none of them in an alloy, make the known error itself unsure, and three of them are complex ions, which we calculated in salts of our own choice. We haven't compared this nucleus's calculated couplings with measured ones.", "Spin–orbit coupling is left out, which can move the gradients at and beside Os. In our tests it moved some heavy elements' by next to nothing, and Bi's in Bi₂Se₃ by over half."], "structure": {"origin_choice": 2, "cell": {"a": 12.39}, "sites": [["Zr", "16c", 0, 0, 0], ["Zr", "48f", 0.4399, 0.125, 0.125], ["Os", "32e", 0.2113, 0.2113, 0.2113], ["N", "16d", 0.5, 0.5, 0.5]], "relaxed_in": "r²SCAN", "starting_structure": "a calculated one from the Materials Project"}, "values": {"sites": {"Os": {"isomer_shift_mm_per_s": -1.45, "quadrupole_coupling_mm_per_s": -2.17, "Vzz_1e21_V_per_m2": -3.05, "asymmetry": 0, "Vzz_axis": "along ⟨111⟩"}}}, "ground_state": {"method": "r²SCAN", "program": "dft", "energy_above_hull_meV_per_atom": 32, "magnetic_order": "none"}, "notes_on_the_results": {"notes": ["By Löwdin's projections in the DFT code, Os's d orbitals hold 7.06 electrons, and dxy + dx²−y² − (dxz + dyz)/2 − dz² is +0.07, with z along the axis of Vzz. These counts move charge from anions to cations, so they compare only between sites with like neighbours, and to about 0.03 electron. A positive imbalance makes Vzz more positive, but uneven p orbitals, which aren't counted, often outweigh it.", "The remaining notes are on the crystal's structure and ground state.", "Spin–orbit coupling takes the ground state's density of states at the Fermi level from 0.33 to 0.41 per eV per atom."]}, "run_times": {"this_property": ["r²SCAN single point with electric field gradients (28 atoms, 6×6×6 k-mesh): 49 s on 4 vCPUs (Intel Xeon).", "r²SCAN single point with electric field gradients on a coarser k-mesh as a check (28 atoms, 5×5×5 k-mesh): 22 s on 4 vCPUs (Intel Xeon).", "r²SCAN single point (28 atoms, 6×6×6 k-mesh): 17 s on 16 vCPUs (Intel Xeon).", "Together these used 9.3 vCPU-minutes."]}}